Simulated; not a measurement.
{"formula": "AgTa4Te8", "space_group": "R-3m", "property": "relaxed structure and formation energy", "method": {"name": "r²SCAN+rVV10", "program": "dft"}, "notes": ["A learned potential took the relaxation's first steps, and DFT finished it. No distortion of lower symmetry was looked for, except any that an order of spins or orbitals brings, so the crystal may be unstable against one.", "The values with spin–orbit coupling rest on a further run, with no atom moved. All the others leave it out.", "The hull is built from a list of measured and predicted phases of these elements, in the same method. Most of those were relaxed by a learned potential and then loosely by DFT, which in a few left the potential's cell as it was.", "In our tests the cohesive energies of 22 transition metals missed by 0.4 eV per atom on average, and a compound carries its elements' errors in proportion.", "The states at the Fermi level are averaged over about 0.1 eV.", "A label such as Ta1 counts that element's sites, in the structure's order.", "The formation energy is relative to fcc Ag, bcc Ta and trigonal Te.", "Our list of phases has no other structure of this formula, so none was compared."], "structure": {"cell": {"a": 7.37, "c": 22.988}, "sites": [["Ag", "3a", 0, 0, 0], ["Ta", "3b", 0, 0, 0.5], ["Ta", "9d", 0.5, 0, 0.5], ["Te", "6c", 0, 0, 0.2459], ["Te", "18h", 0.1665, 0.8335, 0.088]], "relaxed_in": "r²SCAN+rVV10", "before_relaxation": {"source": "a calculated one from the Alexandria database", "space_group": "R-3m", "cell": {"a": 7.364, "c": 24.146}, "sites": [["Ag", "3a", 0, 0, 0], ["Ta", "3b", 0, 0, 0.5], ["Ta", "9d", 0.5, 0, 0.5], ["Te", "6c", 0, 0, 0.2429], ["Te", "18h", 0.1653, 0.8347, 0.0904]]}}, "values": {"formation_energy_eV_per_atom": -0.281, "energy_above_hull_meV_per_atom": 114, "cohesive_energy_eV_per_atom": 4.63, "band_gap_eV": 0.0, "states_at_fermi_level_per_eV_per_atom": 0.57, "unenhanced_sommerfeld_coefficient_mJ_per_K2_per_mol_of_atoms": 1.34, "density_g_per_cm3": 8.53, "volume_Å3_per_atom": 27.72, "magnetic_order": "none", "formation_energy_with_spin_orbit_eV_per_atom": -0.274, "band_gap_with_spin_orbit_eV": 0.0, "states_at_fermi_level_with_spin_orbit_per_eV_per_atom": 0.58, "dimensions_of_bonding": 3, "is_polar": false, "nearest_neighbours_Å": {"Ta–Te": 2.79, "Ag–Te": 2.93}, "neighbours": {"Ag": "6 Te at 2.93 Å [AgTe₆ octahedron, angles 78 to 102°]", "Ta1": "6 Te at 2.79 Å and 6 Ta at 3.68 Å [TaTe₆ octahedron, angles 83 to 97°]", "Ta2": "6 Te (4 at 2.79 and 2 at 2.80 Å) and 6 Ta at 3.68 Å [TaTe₆ octahedron, angles 82 to 98°]", "Te1": "3 Ta at 2.80 Å", "Te2": "3 Ta at 2.79 Å and 1 Ag at 2.93 Å"}, "lowest_mixture_of_other_formulas": [{"formula": "TaTe2", "space_group": "C2/m", "share_of_atoms": 0.923, "formation_energy_eV_per_atom": -0.428, "structure_is_from": "the Materials Project"}, {"formula": "Ag", "share_of_atoms": 0.077}], "energy_above_that_mixture_meV_per_atom": 114}, "notes_on_the_results": {"notes": ["Through its 6 Te, Ag shares edges with 6 Ta, and corners with 6 Ta. Through its 6 Te, Ta1 shares edges with 6 Ta, and corners with 6 Ag. Through its 6 Te, Ta2 shares edges with 2 Ag and 6 Ta.", "No lower state came from starting with parallel or opposed spins."], "on_the_method": {"known_error": "On compounds with a large volume per atom in our tests, it missed measured formation enthalpies by 0.06 eV per atom and volumes by 1.7% on average. Its competing phases and elements may have used any of our builds. Put on one zero, their energies agreed within 0.13 meV per atom in nine of ten, but about one magnetic run in fifty ended in another state."}}, "run_times": {"relaxation_and_ground_state": ["The learned potential PET-MAD, first guess at the structure, which DFT may not use (13 atoms): 8 s on 4 vCPUs (AMD EPYC).", "r²SCAN+rVV10 single point, 3 runs (13 atoms): from 14 s (108 k-points, light settings) to 19 s (25 k-points, spin-polarised) on 4 vCPUs (Intel Xeon), summing to 51 s.", "r²SCAN+rVV10 single point, 9 runs: from 7 s (13 atoms, 108 k-points, spin-polarised, light settings) to 60 s (26 atoms, 54 k-points, spin-polarised, light settings) on 16 vCPUs (Intel Xeon), summing to 2.8 min.", "r²SCAN+rVV10 relaxation (13 atoms, 100 k-points, 6 steps): 15 s on 16 vCPUs (Intel Xeon).", "r²SCAN+rVV10 single point with band energies (13 atoms, 162 k-points, bands at 90 k-points): 20 s on 16 vCPUs (Intel Xeon).", "r²SCAN+rVV10 single point with density of states (13 atoms, 4×4×4 k-mesh, 8×8×8 k-mesh for the density of states): 12 s on 16 vCPUs (Intel Xeon).", "r²SCAN+rVV10+SOC single point with density of states (13 atoms, 4×4×4 k-mesh, 8×8×8 k-mesh for the density of states): 38 s on 16 vCPUs (Intel Xeon).", "Together these used 72 vCPU-minutes."]}}